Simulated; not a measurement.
{"formula": "Nb3Se5Cl7", "space_group": "P2_1/m", "property": "Bader charges", "method": {"name": "r²SCAN+rVV10, with Bader's analysis of the density", "program": "our DFT code", "known_error": "In our tests on over 100 crystals, our DFT code's and VASP's mean charges of an element differed by 0.01 e in the median, and by about 0.3 e at most, in perchlorates, where our DFT code's match a calculation with all the electrons."}, "notes": ["Sites are numbered by element in the order of the structure's list, and are given only where an element's atoms differ by 0.05 e or more.", "A Bader charge is not an oxidation state: in a salt it's usually smaller, and in an alloy it also counts how the atoms share the space.", "Our own script averages the atoms' charges, and gives any maximum of the density on a bond between two like atoms of a non-metal or metalloid to those atoms.", "The remaining notes are on the crystal's structure and ground state.", "The gap in r²SCAN+rVV10 is typically 20 to 30% too narrow, by our tests."], "structure": {"cell": {"a": 7.62, "b": 12.661, "c": 8.093, "beta": 106.88}, "sites": [["Nb", "2e", 0.0958, 0.25, 0.018], ["Nb", "4f", 0.4769, 0.1096, 0.4405], ["Se", "2e", 0.0719, 0.25, 0.7322], ["Se", "4f", 0.2112, 0.5298, 0.3728], ["Se", "4f", 0.3131, 0.026, 0.6548], ["Cl", "2e", 0.2103, 0.25, 0.3713], ["Cl", "2e", 0.5547, 0.25, 0.6833], ["Cl", "2e", 0.6754, 0.25, 0.3525], ["Cl", "4f", 0.1078, 0.6171, 0.9613], ["Cl", "4f", 0.3526, 0.1169, 0.0984]], "relaxed_in": "r²SCAN+rVV10", "starting_structure": "a measured one from the Crystallography Open Database"}, "values": {"mean_charges_e": {"Nb": 1.85, "Se": -0.28, "Cl": -0.6}, "charges_of_unlike_sites_e": {"Nb1": 2.1, "Nb2": 1.72, "Se1": -0.45, "Se2": -0.22, "Se3": -0.25, "Cl1": -0.65, "Cl2": -0.6, "Cl3": -0.61, "Cl4": -0.54, "Cl5": -0.61}, "mean_basin_volumes_Å3": {"Nb": 12.4, "Se": 28.4, "Cl": 27.5}}, "ground_state": {"method": "r²SCAN+rVV10", "program": "our DFT code", "energy_above_hull_meV_per_atom": 5, "magnetic_order": "none"}, "run_times": {"this_property": ["Our DFT code, r²SCAN+rVV10 single point with Bader charges (30 atoms, 63 k-points): 37 s on 16 vCPUs (AMD EPYC)."]}}